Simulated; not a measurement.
{"formula": "MgFe2O4", "space_group": "Cmcm", "property": "altermagnetism and spin splitting", "method": {"name": "r²SCAN+U (U = 2.5 eV on Fe)", "program": "dft", "known_error": "Its classing of a given order agreed with a second analysis for all 137 antiferromagnets in our tests, so it is as sure as the calculated order and structure."}, "notes": ["These values belong to the calculated collinear order, which may well not be the real one, and another order would have others.", "The remaining notes are on the crystal's structure and ground state.", "In our tests on oxides, the gap in r²SCAN with a U missed measured ones by 0.5 eV on average, and was about as often too wide as too narrow.", "r²SCAN+U can choose the wrong magnetic order, or give one to a crystal that really has none."], "structure": {"cell": {"a": 2.89, "b": 9.626, "c": 9.823}, "sites": [["Mg", "4c", 0, 0.1142, 0.25], ["Fe", "8f", 0, 0.368, 0.0754], ["O", "4a", 0, 0, 0], ["O", "4c", 0, 0.4627, 0.25], ["O", "8f", 0, 0.2735, 0.6158]], "relaxed_in": "r²SCAN+U (U = 2.5 eV on Fe)", "starting_structure": "a calculated one from the Open Quantum Materials Database"}, "values": {"is_altermagnet": false, "largest_spin_moment_within_a_sphere_μB": 3.91, "best_other_order_less_best_altermagnet_meV_per_magnetic_atom": -69}, "measured": ["Measured on MgFe2O4 (spinel, Fd-3m): ordered moment 2.48 μB (for Fe, Fe3+ on octahedral B site, 14 mol% Mg on A sites, neutron diffraction).", "Measured on MgFe2O4 (spinel, Fd-3m): ordered moment 3.89 μB (for Fe, Fe3+ on tetrahedral A site, 14 mol% Mg on A sites, neutron diffraction)."], "ground_state": {"method": "r²SCAN+U", "program": "dft", "energy_above_hull_meV_per_atom": 100, "magnetic_order": "antiferromagnetic"}, "notes_on_the_results": {"notes": ["In the calculated order, spins are parallel out to 2.89 Å, and opposed in all of the Fe–Fe pairs at 2.94 Å and in none at 3.07 Å. The real crystal's pattern can be another.", "It isn't an altermagnet, since a translation takes one spin's atoms to the other's, which makes the two spins' bands the same at every k-point. Of the orders that were searched, the best altermagnet lies 69 meV per Fe higher. That compares the best order of each sort on the structure and k-points of the search's rougher runs, and so leaves out what each gains by relaxing.", "The remaining notes are on the crystal's structure and ground state.", "The crystal lies 100 meV per atom above another structure of this formula, one from the Materials Project in space group P4_122."]}}